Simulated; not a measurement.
{"fragment": "CH3C(CH2)O", "formula": "C3H5O", "face": "Cu(111)", "about": "Part of a network of reactions for the thermal atomic layer deposition of Cu on itself. The slab was cut from the crystal at rev-vdW-DF2's lattice (a = 3.608 Å), and is 6.2 Å thick, with its lowest 50% of atoms held. In rev-vdW-DF2's tests of this slab with Cl, CO and an adatom, a finer k-mesh than the energies' moved an energy of adsorption by up to 0.02 eV (1.4%), a wider cell (where the site was the same) by 0.03 eV (2.2%), and more held layers by 0.04 eV (3.0%), where the percentages are of those energies' mean size.", "method": "Plane-wave PAW DFT. rev-vdW-DF2 made the structures and vibrations, from starts that learned potentials proposed, and r²SCAN+rVV10, optB88-vdW and RPBE are single points on those structures. optB88-vdW is close kin to rev-vdW-DF2, so their agreement shows little, and RPBE has no dispersion, so it binds large fragments too weakly. A star marks what is adsorbed. Each fragment is alone in its cell on a clean face, where a film that grows is crowded and rough. Energies are electronic, with no zero-point energy unless they say so. The slab is Cu64, with its lowest 32 atoms held, in a cell of 0.90 nm² by 25 Å, with a dipole correction. Its k-mesh is 2×2 shifted for structures and 4×4 shifted for energies, which are extrapolated from a Gaussian smearing of 0.2 eV. Each energy had a search for lower electronic states. rev-vdW-DF2's also tested for a magnet, and the other methods have spin only where it found one. Free molecules and solids were relaxed in rev-vdW-DF2 too, in cells and meshes of their own, and each method has one cutoff for them and the slab. Atoms count as bonded within 1.22 times the sum of their covalent radii plus 0.1 Å, and hollows of different stacking aren't told apart. Wavenumbers are with the slab held still, so by the reduced mass the stretch of a bond to one of its atoms is too low, by up to about half where that atom is much the lighter.", "search": "The learned potential PET-MAD relaxed 112 starts, which were made by docking it at random sites. It then tried 64 changes to the lowest. Another learned potential relaxed 144 more starts. DFT relaxed 4 of the proposed structures.", "known_errors": ["Against 9 binding energies of H, O and small molecules on Ru, Rh and Ir, derived from measurements, the mean absolute error was 0.33 eV (29% of the mean size) in rev-vdW-DF2, 0.49 (43%) in r²SCAN+rVV10, 0.33 (29%) in optB88-vdW and 0.29 (25%) in RPBE. In rev-vdW-DF2, all of them were too strong. RPBE's error is mostly that of NH₃ and two alkanes, which it binds too weakly or not at all. In rev-vdW-DF2, 7 differences between them of over 0.2 eV (0.61 on average) were 25% off, and 100% had the right sign. So rev-vdW-DF2 missed our pass mark (0.2 eV and 25%, with differences under 50% off and 85% right in sign). Trends between faces are barely tested. No measured case had a halogen, a precursor or a large ligand, or was on Mo or a compound.", "A random 75 early fragments were searched again, about three times as hard and from another seed. In rev-vdW-DF2 that found a state over 0.1 eV lower (3% of a mean formation energy) in 6 of them, by at most 0.8 eV. The larger ones among them had had about 50 to 65 starts on PET-MAD, where later ones have 112."], "formation_energy_eV": {"reaction": "3 CH4(g) + H2O(g) → CH3C(CH2)O* + 4.5 H2(g)", "rev-vdW-DF2": 2.91, "r²SCAN+rVV10": 2.91, "optB88-vdW": 2.81, "RPBE": 4.32, "range": "1.51 eV, 47% of their mean size (0.10 eV without RPBE)", "signs": "agree"}, "in_rev-vdW-DF2": {"bonded": "C to 1 Cu (×2); O to 2 Cu", "bonds_to_the_slab_Å": {"C1–Cu(s)": [2.2], "C4–Cu(s)": [2.38], "O9–Cu(s)": [2.11, 2.14]}, "own_bonds_Å": {"C1–H2": 1.1, "C1–H3": 1.09, "C1–C4": 1.41, "C4–C5": 1.5, "C5–H6": 1.1, "C5–H7": 1.1, "C5–H8": 1.1, "C4–O9": 1.31}, "bader_charge_e": -0.5, "bader_charges_e": {"C1": -0.18, "H2": 0.03, "H3": 0.04, "C4": 0.64, "C5": 0.01, "H6": 0.03, "H7": 0.02, "H8": 0.02, "O9": -1.12}, "work_function_eV": {"clean": 5.02, "with_it": 4.32}, "d_band_centre_of_the_bonded_atoms_when_clean_eV": -2.44, "largest_move_of_a_slab_atom_Å": 0.17, "wavenumbers_cm-1": "57 82 126 148 151 221 232 416 509 522 722 827 855 961 989 1020 1272 1314 1345 1406 1415 1446 2913 2932 2988 3034 3095", "poses_and_their_eV_above_it_on_the_structures_mesh": [["C to 1 Cu (×2); O to 2 Cu", 0.0], ["O to 3 Cu", 0.2]], "structure_Å": "C1 0.00 0.00 2.10; H2 0.86 0.69 2.02; H3 -0.86 0.39 2.64; C4 0.32 -1.36 2.23; C5 -0.54 -2.28 3.06; H6 -0.06 -2.40 4.05; H7 -0.60 -3.28 2.61; H8 -1.55 -1.88 3.21; O9 1.41 -1.87 1.72; Cu(s) -0.53 -0.75 0.10; Cu(s) 2.20 -0.85 0.04; Cu(s) 0.87 -3.08 0.04"}, "run_times": ["a search for a fragment's poses with the learned potential PET-MAD (73 atoms): 814 s on 16 vCPUs (Intel Xeon).", "relaxations with a learned potential, and not DFT (73 atoms): 16 s on one shared H100.", "rev-vdW-DF2 relaxation of a slab, 5 runs (64 to 73 atoms): 33 to 439 s each on 16 vCPUs (AMD EPYC, Intel Xeon).", "rev-vdW-DF2 single point on a slab, with a search for lower electronic states, 3 runs (64 to 73 atoms): 22 to 439 s each on 16 vCPUs (AMD EPYC, Intel Xeon).", "r²SCAN+rVV10 single point on a slab, with a search for lower electronic states, 2 runs (64 to 73 atoms): 210 to 375 s each on 16 vCPUs (AMD EPYC, Intel Xeon).", "optB88-vdW single point on a slab, with a search for lower electronic states, 2 runs (64 to 73 atoms): 73 to 180 s each on 16 vCPUs (Intel Xeon).", "RPBE single point on a slab, with a search for lower electronic states, 2 runs (64 to 73 atoms): 50 to 109 s each on 16 vCPUs (AMD EPYC, Intel Xeon).", "rev-vdW-DF2 force constants of an adsorbate by finite differences in the DFT code, 2 runs (73 atoms): 277 to 441 s each on 16 vCPUs (AMD EPYC)."]}